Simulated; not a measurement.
{"formula": "Sr3Sn2N2", "space_group": "P2_1/m", "property": "relaxed structure and formation energy", "method": {"name": "r²SCAN+rVV10", "program": "dft"}, "notes": ["A learned potential took the relaxation's first steps, and DFT finished it. No distortion of lower symmetry was looked for, except any that an order of spins or orbitals brings, so the crystal may be unstable against one.", "The values with spin–orbit coupling rest on a further run, with no atom moved. All the others leave it out.", "The hull is built from a list of measured and predicted phases of these elements, in the same method. Most of those were relaxed by a learned potential and then loosely by DFT, which in a few left the potential's cell as it was.", "The states at the Fermi level are averaged over about 0.1 eV.", "A label such as Sr1 counts that element's sites, in the structure's order.", "The formation energy is relative to fcc Sr (ferromagnetic in r²SCAN+rVV10, unlike the real metal; the moments lower that metal by about 8 meV per Sr atom), grey Sn and N₂ molecules.", "Our list of phases has no other structure of this formula, so none was compared."], "structure": {"cell": {"a": 9.384, "b": 3.971, "c": 9.975, "beta": 111.52}, "sites": [["Sr", "2e", 0.0116, 0.25, 0.1642], ["Sr", "2e", 0.6381, 0.25, 0.8583], ["Sr", "2e", 0.8326, 0.25, 0.4472], ["Sn", "2e", 0.2732, 0.25, 0.8487], ["Sn", "2e", 0.3966, 0.25, 0.4347], ["N", "2e", 0.0669, 0.25, 0.6696], ["N", "2e", 0.1797, 0.25, 0.0124]], "relaxed_in": "r²SCAN+rVV10", "before_relaxation": {"source": "a guess, made by putting other elements into another crystal's structure, and relaxing or resizing it with learned potentials", "space_group": "P2_1/m", "cell": {"a": 9.479, "b": 3.99, "c": 10.004, "beta": 112.32}, "sites": [["Sr", "2e", 0.0127, 0.25, 0.1651], ["Sr", "2e", 0.636, 0.25, 0.8542], ["Sr", "2e", 0.8345, 0.25, 0.4458], ["Sn", "2e", 0.2729, 0.25, 0.8529], ["Sn", "2e", 0.3929, 0.25, 0.4439], ["N", "2e", 0.0659, 0.25, 0.6725], ["N", "2e", 0.1826, 0.25, 0.0175]]}}, "values": {"formation_energy_eV_per_atom": -0.761, "energy_above_hull_meV_per_atom": 30, "cohesive_energy_eV_per_atom": 3.95, "band_gap_eV": 0.0, "states_at_fermi_level_per_eV_per_atom": 0.19, "unenhanced_sommerfeld_coefficient_mJ_per_K2_per_mol_of_atoms": 0.46, "density_g_per_cm3": 5.07, "volume_Å3_per_atom": 24.7, "magnetic_order": "none", "formation_energy_with_spin_orbit_eV_per_atom": -0.762, "band_gap_with_spin_orbit_eV": 0.0, "states_at_fermi_level_with_spin_orbit_per_eV_per_atom": 0.19, "dimensions_of_bonding": 3, "is_polar": false, "nearest_neighbours_Å": {"Sn–N": 2.1, "Sr–N": 2.49, "Sn–Sn": 2.75}, "neighbours": {"Sr1": "5 N (1 at 2.56, 2 at 2.82 and 2 at 2.85 Å) and 3 Sn (2 at 3.29 and 1 at 3.63 Å)", "Sr2": "2 N at 2.63 Å (98° apart) and 5 Sn (2 at 3.38, 1 at 3.39 and 2 at 3.45 Å)", "Sr3": "3 N (1 at 2.49 and 2 at 2.64 Å) and 4 Sn (2 at 3.39 and 2 at 3.44 Å)", "Sn1": "2 N at 2.10 and 2.12 Å (98° apart) and 7 Sr (2 at 3.29, 2 at 3.38 and 3 at 3.39 Å)", "Sn2": "2 Sn at 2.75 Å (93° apart) and 5 Sr (2 at 3.44, 2 at 3.45 and 1 at 3.63 Å) [2 more Sr at 3.99 to 4.05 Å]", "N1 and N2": "1 Sn at 2.10 to 2.12 Å and 5 Sr at 2.49 to 2.85 Å [NSnSr₅ octahedron, uneven bonds, angles 82 to 101°]"}, "shortest_distances_of_other_pairs_Å": {"Sr–Sr": 3.54}, "lowest_mixture_of_other_formulas": [{"formula": "Sr2SnN2", "space_group": "P4_2/mbc", "share_of_atoms": 0.714, "formation_energy_eV_per_atom": -0.78, "structure_is_by_analogy": true}, {"formula": "SrSn", "space_group": "Cmcm", "share_of_atoms": 0.286, "formation_energy_eV_per_atom": -0.819, "structure_is_from": "the Materials Project"}], "energy_above_that_mixture_meV_per_atom": 30}, "notes_on_the_results": {"notes": ["Through its 5 N, Sr1 shares edges with 6 Sr, and corners with 8 Sr (Sr–N–Sr 98 to 171°). Through its 2 N, Sr2 shares an edge with 1 Sr, and corners with 6 Sr (Sr–N–Sr 98 to 171°). Through its 3 N, Sr3 shares edges with 3 Sr, and corners with 6 Sr (Sr–N–Sr 97 to 171°). That count leaves out Sn.", "No lower state came from starting with parallel or opposed spins. The first, coarse run had moments, which died in the relaxation.", "Its electrons could fill whole bands, but these overlap the next by at least 1.53 eV."], "on_the_method": {"known_error": "On compounds with a large volume per atom in our tests, it missed measured formation enthalpies by 0.06 eV per atom and volumes by 1.7% on average. Its competing phases and elements may have used any of our builds. Put on one zero, their energies agreed within 0.13 meV per atom in nine of ten, but about one magnetic run in fifty ended in another state."}}, "run_times": {"relaxation_and_ground_state": ["The learned potential PET-MAD, first guess at the structure, which DFT may not use (14 atoms): 11 s on 4 vCPUs (AMD EPYC).", "r²SCAN+rVV10 single point (14 atoms, 32 k-points, spin-polarised): 31 s on 4 vCPUs (Intel Xeon).", "r²SCAN+rVV10 single point, 10 runs: from 5 s (14 atoms, 100 k-points, light settings) to 51 s (28 atoms, 60 k-points, spin-polarised, light settings) on 16 vCPUs, summing to 2.8 min.", "r²SCAN+rVV10 relaxation, 3 runs (14 atoms): from 24 s (270 k-points, 6 steps) to 47 s (120 k-points, spin-polarised, 7 steps) on 16 vCPUs, summing to 1.7 min.", "r²SCAN+rVV10 single point with band energies (14 atoms, 120 k-points, bands at 193 k-points): 17 s on 16 vCPUs (AMD EPYC).", "r²SCAN+rVV10 single point with density of states (14 atoms, 70 k-points, 560-point k-mesh for the density of states): 19 s on 16 vCPUs (AMD EPYC).", "r²SCAN+rVV10+SOC single point with density of states (14 atoms, 70 k-points, 560-point k-mesh for the density of states): 75 s on 16 vCPUs (Intel Xeon).", "Together these used 1.8 vCPU-hours."]}}